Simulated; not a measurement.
{"series": "S in place of the X (X is the site's own atom), at the dangling bond that H168 leaves in a stack of Al₂O₃ on Al₀.₂₅Ga₀.₇₅N(0001), and in stacks of the same bonding, by the channel's share of Al", "what_changes": "the channel's share of Al", "about": "These values are gathered from the members' own records, and the series may have further members that aren't given here. A pair of members is compared in the methods that have both. The methods disagree on it if two put it in opposite orders, each by more than any stated margin, and it's otherwise too close to tell if one is within that margin. Signs are counted likewise. A percentage is null where the mean size is within the margin. Agreement between methods doesn't show that they're right.", "quantities": [{"quantity": "the energy that passivation takes up, in eV, with atoms exchanged with their elements and the Fermi level at mid-gap in the material that each member names", "methods_and_checks": [{"for": ["0%: a dangling bond on N, backed by three Ga, with GaN"], "about": "Plane-wave PAW DFT, with waves that fade out about a cutoff of 510 eV and end at 561, the one k-point (¼, ¼, ¼) and 0.01 eV of Gaussian smearing. The meta-GGA r²SCAN and the screened hybrid HSE06 each relaxed all the atoms, at a fixed lattice. The learned potential PET-MAD proposed the forms. Each defect is in its lowest held charge, and a group such as OH is whole unless a note says otherwise. A layer's band edges are calculated apart, in the same functional on a k-mesh, and lined up by the potential at its inner atoms. They are the bulk material's, and lack a thin layer's confinement, though a monolayer's are those of the lone sheet. A crystal's have r²SCAN's shift from spin–orbit coupling, which nothing else has, and a glass's lie in the tails of its bands. Against 10 measured activation energies of H₂'s reaction with dangling bonds and of the H's loss, with zero-point terms, HSE06 was 0.35 eV off on average (16% of their size). That missed our marks, but beat predicting no change between like cases. The others' mean misses were: HISS 0.36 eV (17%), r²SCAN 0.39 eV (18%). At the Si and Ge of a channel, its barriers counted from H₂ in the gas were on average 0.33 eV too low (21%), and its energies to free an H atom 0.48 eV too high (18%). Some of the measured barriers count from H₂ dissolved in the oxide, which could move that first error by 0.1 eV (6%) either way. Those are all in Si, SiGe, SiC or SiO₂, and no other material's, passivant's or step's energy was checked. r²SCAN's anharmonic X–H stretches were on average 2.6% from 12 measured ones, some of them on free surfaces. That failed our check, as it did no better between like cases than predicting no change. Against 10 measured levels of dangling bonds at Si and SiC under SiO₂, HSE06 was 0.58 eV off on average (28% of the gap). That failed our check, as it did no better between like cases than predicting no change. On Si its +1/0 levels were on average 0.31 eV too low (28%), and its 0/−1 levels 0.13 eV too high (12%). On SiC those of a C adatom over a second-layer C, which may not be the measured centre, were 2.01 eV too high (62%). On the hollow site, which was tried afterwards, its +1/0 level was 0.43 eV too low (13%), and its 0/−1 level 0.92 eV too high (28%). Against 46 measured levels of main-group defects in bulk crystals, placed in the middle of such stacks' channels, HSE06 gave a value for 43, and was 0.13 eV off on average (7% of the gap). That missed our marks, but beat predicting no change between like cases. Against 24 measured levels of transition metals placed likewise, HSE06 was 0.18 eV off on average (13% of the gap). That passed our check. Against 9 measured levels in insulators, which are less surely assigned, HSE06 gave a value for 7, and was 0.54 eV off on average (8% of the insulator's calculated gap), mostly too low. That missed our marks, but beat predicting no change between like cases. Against 36 measured valence offsets at insulators, HSE06 was 0.73 eV off on average (36% of their size), mostly too low. That missed our marks, but beat predicting no change between like cases. HSE06's isotropic hyperfine couplings were a median of 22% from 9 measured ones. That missed our marks, but beat predicting no change between like cases. For Al₂O₃ on GaN(0001), the HSE06 barrier for holes from GaN into amorphous Al₂O₃, at its (0001) face, is 0.65 eV (60%) under the median of 5 laboratories' measurements, which span 1.4 eV. For Al₂O₃ on GaN(0001), the HSE06 barrier for holes from GaN into amorphous Al₂O₃, at its (000-1) face, is 0.56 eV (28%) under one laboratory's measurement. For Al₂O₃ on GaN(0001), the HSE06 barrier for electrons from GaN into amorphous Al₂O₃, at its (0001) face, is 0.40 eV (18%) under one laboratory's measurement. On Al₂O₃ on GaN(0001): The disorder of so small a cell leaves a built-in field of about 0.9 V/nm in the film, in HSE06, which shifts its levels with depth. The Al₂O₃ has partly ordered, following the crystal, with its O in five planes, so it is no true glass, though its band edges are taken as the glass's."}, {"for": ["25%: a dangling bond on N, backed by three Al, with Al₀.₂₅Ga₀.₇₅N"], "about": "Plane-wave PAW DFT, with waves that fade out about a cutoff of 510 eV and end at 561, the one k-point (¼, ¼, ¼) and 0.01 eV of Gaussian smearing. The meta-GGA r²SCAN and the screened hybrid HSE06 each relaxed all the atoms, at a fixed lattice. The learned potential PET-MAD proposed the forms. Each defect is in its lowest held charge, and a group such as OH is whole unless a note says otherwise. A layer's band edges are calculated apart, in the same functional on a k-mesh, and lined up by the potential at its inner atoms. They are the bulk material's, and lack a thin layer's confinement, though a monolayer's are those of the lone sheet. A crystal's have r²SCAN's shift from spin–orbit coupling, which nothing else has, and a glass's lie in the tails of its bands. Against 10 measured activation energies of H₂'s reaction with dangling bonds and of the H's loss, with zero-point terms, HSE06 was 0.35 eV off on average (16% of their size). That missed our marks, but beat predicting no change between like cases. The others' mean misses were: HISS 0.36 eV (17%), r²SCAN 0.39 eV (18%). At the Si and Ge of a channel, its barriers counted from H₂ in the gas were on average 0.33 eV too low (21%), and its energies to free an H atom 0.48 eV too high (18%). Some of the measured barriers count from H₂ dissolved in the oxide, which could move that first error by 0.1 eV (6%) either way. Those are all in Si, SiGe, SiC or SiO₂, and no other material's, passivant's or step's energy was checked. r²SCAN's anharmonic X–H stretches were on average 2.6% from 12 measured ones, some of them on free surfaces. That failed our check, as it did no better between like cases than predicting no change. Against 10 measured levels of dangling bonds at Si and SiC under SiO₂, HSE06 was 0.58 eV off on average (28% of the gap). That failed our check, as it did no better between like cases than predicting no change. On Si its +1/0 levels were on average 0.31 eV too low (28%), and its 0/−1 levels 0.13 eV too high (12%). On SiC those of a C adatom over a second-layer C, which may not be the measured centre, were 2.01 eV too high (62%). On the hollow site, which was tried afterwards, its +1/0 level was 0.43 eV too low (13%), and its 0/−1 level 0.92 eV too high (28%). Against 46 measured levels of main-group defects in bulk crystals, placed in the middle of such stacks' channels, HSE06 gave a value for 43, and was 0.13 eV off on average (7% of the gap). That missed our marks, but beat predicting no change between like cases. Against 24 measured levels of transition metals placed likewise, HSE06 was 0.18 eV off on average (13% of the gap). That passed our check. Against 9 measured levels in insulators, which are less surely assigned, HSE06 gave a value for 7, and was 0.54 eV off on average (8% of the insulator's calculated gap), mostly too low. That missed our marks, but beat predicting no change between like cases. Against 36 measured valence offsets at insulators, HSE06 was 0.73 eV off on average (36% of their size), mostly too low. That missed our marks, but beat predicting no change between like cases. HSE06's isotropic hyperfine couplings were a median of 22% from 9 measured ones. That missed our marks, but beat predicting no change between like cases. For Al₂O₃ on Al₀.₂₅Ga₀.₇₅N(0001), the HSE06 barrier for holes from Al₀.₂₅Ga₀.₇₅N into amorphous Al₂O₃, at its (0001) face, is 0.77 eV (77%) under the median of 2 laboratories' measurements. For Al₂O₃ on Al₀.₂₅Ga₀.₇₅N(0001), the HSE06 barrier for electrons from Al₀.₂₅Ga₀.₇₅N into amorphous Al₂O₃, at its (0001) face, is 0.64 eV (30%) under one laboratory's measurement. On Al₂O₃ on Al₀.₂₅Ga₀.₇₅N(0001): The disorder of so small a cell leaves a built-in field of about 0.6 V/nm in the film, in HSE06, which shifts its levels with depth. The Al₂O₃ has partly ordered, following the crystal, with its O in five planes, so it is no true glass, though its band edges are taken as the glass's."}], "members": [{"member": "0%: a dangling bond on N, backed by three Ga, with GaN", "note": "At mid-gap HSE06 has the charge −1 when bare, and 0 with the passivant.", "HSE06": -1.85, "HISS": -1.93, "r²SCAN": -1.56}, {"member": "25%: a dangling bond on N, backed by three Al, with Al₀.₂₅Ga₀.₇₅N", "note": "At mid-gap HSE06 has the charge −1 when bare, and 0 with the passivant. ", "HSE06": -1.2, "HISS": -1.28, "r²SCAN": -0.86}], "agreement": {"margin": 0.05, "all methods": {"on_each_member's_sign": {"agree": 2, "disagree": 0}, "on_each_pair's_order": {"agree": 1, "disagree": 0}}, "HISS against HSE06": {"on_each_member's_sign": {"agree": 2, "disagree": 0}, "on_each_pair's_order": {"agree": 1, "disagree": 0}, "mean_difference": -0.08, "mean_absolute_difference_as_percent_of_the_mean_size": 5.2, "mean_absolute_difference_in_changes_between_members_as_percent_of_their_mean_size": 0.0}, "r²SCAN against HSE06": {"on_each_member's_sign": {"agree": 2, "disagree": 0}, "on_each_pair's_order": {"agree": 1, "disagree": 0}, "mean_difference": 0.315, "mean_absolute_difference_as_percent_of_the_mean_size": 20.7, "mean_absolute_difference_in_changes_between_members_as_percent_of_their_mean_size": 7.7}}}]}